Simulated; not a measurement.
{"formula": "Y2Co2GeSiC", "space_group": "Cm", "property": "magnetic moments under pressure", "method": {"name": "r²SCAN, from cells of slightly less and more volume with the shape and atoms relaxed, at 0 K", "program": "dft", "known_error": "In our tests of r²SCAN on three strongly magnetic metals, the net moment's fall with pressure was within 12% of the measured one in two of them, but three times too small in YFe₂, and in 29 crystals whose d ln m/d ln V was 1 or more, another meta-GGA found no magnetic order in half, and typically differed by a factor of two in the rest."}, "notes": ["The remaining notes are on the crystal's structure and ground state.", "r²SCAN puts the magnetic metals Cr, Fe and Co too low in energy beside many of their compounds, so one that has been made can seem unstable, most of all where that element is among its competing phases.", "r²SCAN can give a metal moments that are too large, or that the real one lacks, and can choose the wrong order."], "values": {"log_moment_slope_with_log_volume": 3.56, "hydrostatic_bulk_modulus_GPa": 121}, "structure": {"cell": {"a": 10.654, "b": 3.904, "c": 6.812, "beta": 129.33}, "sites": [["Y", "2a", 0, 0, 0], ["Y", "2a", 0.121, 0, 0.5901], ["Co", "2a", 0.362, 0, 0.2011], ["Co", "2a", 0.7522, 0, 0.3733], ["Ge", "2a", 0.4033, 0, 0.5919], ["Si", "2a", 0.724, 0, 0.0076], ["C", "2a", 0.5586, 0, 0.2918]], "relaxed_in": "r²SCAN", "starting_structure": "a calculated one from the Open Quantum Materials Database"}, "ground_state": {"method": "r²SCAN", "program": "dft", "energy_above_hull_meV_per_atom": 25, "magnetic_order": "antiferromagnetic"}, "notes_on_the_results": {"notes": ["With 2% less and more volume (steps of 0.02 in ln V), and the shape and atoms relaxed, in the same magnetic order, the pressure changes by +2.53 and −2.31 GPa, which is a bulk modulus of 121 GPa. Each 1% of volume changes a by 0.37%, b by 0.27% and c by 0.33%, and the angles too.", "The integral of the spin density's size, which is 0.26 μB per atom, changes by −7.51% when squeezed and by +6.72% when stretched, so d ln m/d ln V is 3.56."]}, "run_times": {"this_property": ["r²SCAN relaxation in a fixed cell, 7 runs (14 atoms, 480 k-points, spin-polarised): from 50 s (2 steps) to 1.8 min (5 steps) on 16 vCPUs (AMD EPYC), summing to 9.2 min."]}}